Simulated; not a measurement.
{"formula": "CsNiUS3", "space_group": "Cmcm", "property": "relaxed structure and formation energy", "method": {"name": "r²SCAN+rVV10", "program": "dft", "known_error": "On compounds of Pa to Cm in our tests, with or without rVV10, it missed over 50 measured formation enthalpies by 0.07 to 0.08 eV per atom and 147 volumes by 2.2% on average. Its competing phases and elements may have used any of our builds. Put on one zero, their energies agreed within 0.13 meV per atom in nine of ten, but about one magnetic run in fifty ended in another state."}, "notes": ["A learned potential took the relaxation's first steps, and DFT finished it. No distortion of lower symmetry was looked for, except any that an order of spins or orbitals brings, so the crystal may be unstable against one.", "The values with spin–orbit coupling rest on a further run, with no atom moved and the spins started along c. All the others leave it out. With Pa to Cm we haven't tested the coupling's effect on the formation energy against measurement, and it can differ much between functionals and between programs.", "The hull is built from a list of measured and predicted phases of these elements, in the same method. Most of those were relaxed by a learned potential and then loosely by DFT, which in a few left the potential's cell as it was.", "In our tests the cohesive energies of 22 transition metals missed by 0.4 eV per atom on average, and a compound carries its elements' errors in proportion.", "In our tests the cohesive energies of Th to Cm missed by up to 1 eV per atom.", "The states at the Fermi level are averaged over about 0.1 eV.", "A label such as S1 counts that element's sites, in the structure's order.", "The formation energy is relative to bcc Cs, ferromagnetic fcc Ni, α-U and orthorhombic S₈.", "Our list of phases has no other structure of this formula, so none was compared.", "A partly filled 5f shell has several states in r²SCAN, and a calculation can end in one that is up to 0.1 eV per atom above the lowest, with another gap and another ranking of the magnetic orders.", "The moments on uranium are the spins alone, without the orbital moment, which opposes the spin and is usually as large or larger. The real moments on uranium, and their order, may be quite different, or they may vanish.", "Uranium has no stable isotope, so this crystal is radioactive.", "Without a U, r²SCAN+rVV10 can turn an insulating sulfide or selenide with moments into a metal, as r²SCAN did GaV₄S₈ in our tests, though most such metals had no gap in HSE06 either.", "r²SCAN+rVV10 can give a metal moments that are too large, or that the real one lacks, and can choose the wrong order."], "caution": "Some of these results are doubtful; see the notes after them.", "structure": {"cell": {"a": 3.894, "b": 15.154, "c": 10.2}, "sites": [["Cs", "4c", 0, 0.2618, 0.25], ["Ni", "4c", 0, 0.5322, 0.25], ["U", "4a", 0, 0, 0], ["S", "4c", 0, 0.9524, 0.25], ["S", "8f", 0, 0.3856, 0.5642]], "relaxed_in": "r²SCAN+rVV10", "before_relaxation": {"source": "a calculated one from the Open Quantum Materials Database", "space_group": "Cmcm", "cell": {"a": 3.881, "b": 15.529, "c": 10.068}, "sites": [["Cs", "4c", 0, 0.2602, 0.25], ["Ni", "4c", 0, 0.5291, 0.25], ["U", "4a", 0, 0, 0], ["S", "4c", 0, 0.9496, 0.25], ["S", "8f", 0, 0.3896, 0.564]]}}, "values": {"formation_energy_eV_per_atom": -1.487, "energy_above_hull_meV_per_atom": 0, "cohesive_energy_eV_per_atom": 4.97, "band_gap_eV": 0.0, "states_at_fermi_level_per_eV_per_atom": 0.27, "unenhanced_sommerfeld_coefficient_mJ_per_K2_per_mol_of_atoms": 0.63, "density_g_per_cm3": 5.8, "volume_Å3_per_atom": 25.08, "magnetic_order": "ferrimagnetic", "kind_of_order_is_decided_in_this_method": false, "net_moment_μB_per_formula_unit": 1.0, "formation_energy_with_spin_orbit_eV_per_atom": -1.494, "band_gap_with_spin_orbit_eV": 0.0, "states_at_fermi_level_with_spin_orbit_per_eV_per_atom": 0.29, "dimensions_of_bonding": 3, "is_polar": false, "nearest_neighbours_Å": {"Ni–S": 2.27, "U–S": 2.65, "Cs–S": 3.48}, "neighbours": {"Cs": "8 S (2 at 3.48, 4 at 3.52 and 2 at 3.71 Å)", "Ni": "4 S (2 at 2.27 and 2 at 2.29 Å) and 4 U at 3.25 Å [NiS₄ tetrahedron, angles 107 to 116°]", "U": "6 S (2 at 2.65 and 4 at 2.69 Å) and 4 Ni at 3.25 Å [US₆ octahedron, angles 87 to 93°]", "S1": "2 Ni at 2.29 Å (116° apart), 2 U at 2.65 Å and 2 Cs at 3.48 Å", "S2": "1 Ni at 2.27 Å, 2 U at 2.69 Å and 3 Cs (2 at 3.52 and 1 at 3.71 Å)"}, "shortest_distances_of_other_pairs_Å": {"Cs–Cs": 3.89, "Ni–Ni": 3.89, "U–U": 3.89, "Cs–Ni": 3.99}, "lowest_mixture_of_other_formulas": [{"formula": "Cs2U2S5", "space_group": "Cmce", "share_of_atoms": 0.75, "formation_energy_eV_per_atom": -1.762, "structure_is_from": "Alexandria"}, {"formula": "Ni3S2", "space_group": "R32", "share_of_atoms": 0.208, "formation_energy_eV_per_atom": -0.445, "structure_is_from": "the Materials Project"}, {"formula": "Ni", "share_of_atoms": 0.042}], "energy_above_that_mixture_meV_per_atom": -73}, "notes_on_the_results": {"notes": ["Through its 4 S, Ni shares edges with 4 U, and corners with 2 Ni (Ni–S–Ni 116°). Through its 6 S, U shares edges with 4 Ni and 2 U, and corners with 2 U (U–S–U 148°). That count leaves out Cs.", "The relaxed crystal is itself among the listed phases, one from OQMD.", "The magnetic order is undecided, since the lowest states are too close to rank with confidence.", "Its electrons could fill whole bands, but these overlap the next by at least 0.78 eV. r²SCAN puts the filled 5f levels of uranium too high and the empty ones too low, which can close a gap, and then makes its magnetic order unreliable."]}, "run_times": {"relaxation_and_ground_state": ["The learned potential PET-OMat, first guess at the structure, which DFT may not use (12 atoms): 12 s on 4 vCPUs (AMD EPYC).", "r²SCAN+rVV10 single point (12 atoms, 48 k-points, spin-polarised): 2.0 min on 4 vCPUs (Intel Xeon).", "r²SCAN+rVV10 relaxation (12 atoms, 144 k-points, spin-polarised, 7 steps): 2.4 min on 16 vCPUs (AMD EPYC).", "r²SCAN+rVV10 single point (12 atoms, 144 k-points, light settings): 22 s on 4 vCPUs (Intel Xeon).", "r²SCAN+rVV10 single point, 13 runs (spin-polarised): from 11 s (12 atoms, 144 k-points, light settings) to 83 s (24 atoms, 72 k-points, light settings) on 16 vCPUs, summing to 6.8 min.", "r²SCAN+rVV10 single point with band energies, 2 runs (12 atoms, 320 k-points, spin-polarised): 23 s (bands at 160 k-points) and 35 s (bands at 8 k-points) on 16 vCPUs.", "r²SCAN+rVV10 single point with density of states (12 atoms, 81 k-points, 648-point k-mesh for the density of states, spin-polarised): 40 s on 16 vCPUs (Intel Xeon).", "r²SCAN+rVV10+SOC single point with density of states (12 atoms, 81 k-points, 648-point k-mesh for the density of states): 3.0 min on 16 vCPUs (Intel Xeon).", "Together these used 3.8 vCPU-hours."]}}